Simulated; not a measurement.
{"formula": "SrPd2As2", "space_group": "I4/mmm", "property": "orbital make-up of the electronic states", "method": {"name": "r²SCAN, with Löwdin's projections of the states", "program": "our DFT code", "known_error": "In our tests on 61 crystals, our DFT code and VASP agreed within 0.05 eV on a centre and 1 point on a share nine times in ten, but another choice of orbitals often changes a share by 10 to 60% of itself, and typically moves a centre by 0.1 eV, or by 0.3 for an early metal's d and 0.7 for a metal's p."}, "notes": ["Our DFT code projects the states on free atoms' orbitals, made orthogonal by Löwdin's method, and our own script averages over energy, so counts and shares are approximate.", "A shell's centre is the mean energy of the middle 80% of its filled states, over all its element's atoms, and its marks are the means around their 10% and 90% points. Its count includes its share of the bonds, so a formally empty shell has one too.", "Energies are from the Fermi level, and states are counted down to −12 eV, or −17 for As 4s and As 4p. A shell may have gaps between its marks, so its centre is a mean and needn't be a level. Weight in a distant band can pull a mark far out, and the centre too.", "Densities of states are of both spins, and are converged to about 5%, except beside narrow peaks and in dips. Those at the Fermi level are averaged over about 0.1 eV, so beside a steep edge they take in its tail.", "The rest of the states lies in shells that aren't named, such as most elements' outer s, or in no orbital, as between the atoms. Most metals' empty p shells aren't projected on, so their neighbours' counts and shares take in part of that weight.", "The empty d shell of Sr is projected on for the shares, and not for the counts.", "The d shell of Sr is wide enough to take in part of the neighbours' states, so its weight at the Fermi level can be too high.", "The remaining notes are on the crystal's structure and ground state.", "A crystal with this formula and space group has been made, but this one began from another, predicted structure, and needn't have the same arrangement of atoms."], "caution": "The crystal's structure or ground state is in some doubt; see the notes after the results.", "values": {"filled_shells": {"Pd 4d": {"electrons_per_atom": 9.3, "centre_eV": -3.4, "lower_mark_eV": -5.1, "upper_mark_eV": -1.7}, "As 4s": {"electrons_per_atom": 1.8, "centre_eV": -11.19, "lower_mark_eV": -12.4, "upper_mark_eV": -4.6}, "As 4p": {"electrons_per_atom": 3.8, "centre_eV": -3.49, "lower_mark_eV": -5.8, "upper_mark_eV": -0.9}}, "states_at_the_fermi_level_per_eV_per_atom": 0.29, "mean_states_per_eV_per_atom_in_ranges_from_the_fermi_level": {"−1.5 to 0 eV": 0.45, "−0.3 to 0 eV": 0.22, "0 to 0.3 eV": 0.47, "0 to 1.5 eV": 0.42}, "shares_at_the_fermi_level_percent": {"As 4p": 45, "Pd 4d": 30, "Sr 4d": 12, "As 4s": 6, "the rest": 7}, "states_at_the_fermi_level_per_eV_per_atom_of_its_element": {"Sr 4d": 0.17, "Pd 4d": 0.22, "As 4s": 0.041, "As 4p": 0.33}}, "structure": {"cell": {"a": 4.72, "c": 9.391}, "sites": [["Sr", "2a", 0, 0, 0], ["Pd", "4e", 0, 0, 0.349], ["As", "4d", 0, 0.5, 0.25]], "relaxed_in": "r²SCAN", "starting_structure": "a calculated one from the Alexandria database"}, "ground_state": {"method": "r²SCAN", "program": "our DFT code", "energy_above_hull_meV_per_atom": 106, "magnetic_order": "none"}, "notes_on_the_results": {"notes": ["Within 1.5 eV of the Fermi level the density of states, per eV and atom and averaged over about 0.1 eV, is highest (0.78) at the lower end of that range. Within 1.5 eV of the Fermi level it is lowest (0.20) at −0.10 eV.", "The remaining notes are on the crystal's structure and ground state.", "Another structure of this formula, one from the Materials Project in space group I4/mmm too but with its atoms arranged differently, lies 106 meV per atom below the crystal."]}, "run_times": {"this_property": ["Our DFT code, r²SCAN single point with density of states, 2 runs (5 atoms, 9×9×9 k-mesh, 16×16×16 k-mesh for the density of states): 36 to 42 s each on 4 vCPUs (AMD EPYC).", "Of these, the runs added for the analysis of the shells (methods run: r²SCAN) used 2.4 vCPU-minutes.", "Of these, the runs added for the analysis of the Fermi level (methods run: r²SCAN) used 2.8 vCPU-minutes.", "A calculation may also rest on runs that weren't added for it."]}}